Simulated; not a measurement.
{"series": "Monolayers with Pt on the site of a cation beside O on the site of an anion", "what_changes": "the host", "about": "These values are gathered from the members' own records, and the series may have further members that aren't given here. A pair of members is compared in the methods that have both. The methods disagree on it if two put it in opposite orders, each by more than any stated margin, and it's otherwise too close to tell if one is within that margin. Signs are counted likewise. A percentage is null where the mean size is within the margin. Agreement between methods doesn't show that they're right.", "quantities": [{"quantity": "the neutral defect's formation energy, with every element from its own phase, in eV", "methods_and_checks": ["Plane-wave DFT, of single defects or pairs in free-standing monolayers, in cells of 72 to 252 sites at Γ, with no spin–orbit coupling. Each charge's lowest shape and spin was searched for, and charged cells are corrected to a lone defect. HSE06, r²SCAN+rVV10 and rev-vdW-DF2 are relaxed on their own lattices. The screened hybrid, whose exact exchange follows the sheet's screening, is a single point on HSE06's structure. X_Y is X on a site of Y, v a vacancy, ad an adatom and i an interstitial. The levels missed their lab check, by about 15% of the gap against 12 that were measured on substrates, and ordered those no better than chance. HSE06's type of doping was right in 24 of 26 cases. No formation energy was checked against a measurement."], "members": [{"member": "Pt_Mo–O_S in MoS₂", "note": "Its reservoir is a metal that HSE06 suits poorly.", "HSE06": 3.73, "r²SCAN+rVV10": 3.35, "rev-vdW-DF2": 3.17}, {"member": "Pt_W–O_Se in WSe₂", "note": "Its reservoir is a metal that HSE06 suits poorly.", "HSE06": 1.91, "r²SCAN+rVV10": 1.5, "rev-vdW-DF2": 1.33}, {"member": "Pt_Mo–O_Se in MoSe₂", "note": "Its reservoir is a metal that HSE06 suits poorly. At the charge 0, r²SCAN+rVV10 has another shape or spin than HSE06, and rev-vdW-DF2 starts from that.", "HSE06": 2.47, "r²SCAN+rVV10": 2.12, "rev-vdW-DF2": 2.03}, {"member": "Pt_Mo–O_Te in MoTe₂", "note": "Its reservoir is a metal that HSE06 suits poorly.", "HSE06": 0.39, "r²SCAN+rVV10": 0.1, "rev-vdW-DF2": 0.09}], "agreement": {"margin": 0.1, "all methods": {"on_each_member's_sign": {"agree": 3, "disagree": 0, "too_close_to_tell": 1}, "on_each_pair's_order": {"agree": 6, "disagree": 0}}, "r²SCAN+rVV10 against HSE06": {"on_each_member's_sign": {"agree": 3, "disagree": 0, "too_close_to_tell": 1}, "on_each_pair's_order": {"agree": 6, "disagree": 0}, "mean_difference": -0.357, "mean_absolute_difference_as_percent_of_the_mean_size": 16.8, "mean_absolute_difference_in_changes_between_members_as_percent_of_their_mean_size": 3.7}, "rev-vdW-DF2 against HSE06": {"on_each_member's_sign": {"agree": 3, "disagree": 0, "too_close_to_tell": 1}, "on_each_pair's_order": {"agree": 6, "disagree": 0}, "mean_difference": -0.47, "mean_absolute_difference_as_percent_of_the_mean_size": 22.1, "mean_absolute_difference_in_changes_between_members_as_percent_of_their_mean_size": 9.1}}}, {"quantity": "the (+1/0) level, in eV above the middle of each method's own gap", "methods_and_checks": ["Plane-wave DFT, of single defects or pairs in free-standing monolayers, in cells of 72 to 252 sites at Γ, with no spin–orbit coupling. Each charge's lowest shape and spin was searched for, and charged cells are corrected to a lone defect. HSE06, r²SCAN+rVV10 and rev-vdW-DF2 are relaxed on their own lattices. The screened hybrid, whose exact exchange follows the sheet's screening, is a single point on HSE06's structure. X_Y is X on a site of Y, v a vacancy, ad an adatom and i an interstitial. The levels missed their lab check, by about 15% of the gap against 12 that were measured on substrates, and ordered those no better than chance. HSE06's type of doping was right in 24 of 26 cases. No formation energy was checked against a measurement."], "members": [{"member": "Pt_Mo–O_S in MoS₂", "note": "HSE06's gap is 2.22 eV.", "HSE06": -0.48, "screened hybrid": -0.46, "r²SCAN+rVV10": -0.47, "rev-vdW-DF2": -0.55}, {"member": "Pt_W–O_Se in WSe₂", "note": "HSE06's gap is 2.08 eV.", "HSE06": -0.6, "screened hybrid": -0.59, "r²SCAN+rVV10": -0.59, "rev-vdW-DF2": -0.63}, {"member": "Pt_Mo–O_Se in MoSe₂", "note": "HSE06's gap is 1.98 eV. At the charge 0, r²SCAN+rVV10 has another shape or spin than HSE06, and rev-vdW-DF2 starts from that.", "HSE06": -0.52, "screened hybrid": -0.49, "r²SCAN+rVV10": -0.46, "rev-vdW-DF2": -0.39}, {"member": "Pt_Mo–O_Te in MoTe₂", "note": "HSE06's gap is 1.57 eV.", "HSE06": -0.54, "screened hybrid": -0.44, "r²SCAN+rVV10": -0.45, "rev-vdW-DF2": -0.35}], "agreement": {"margin": 0.1, "all methods": {"on_each_member's_sign": {"agree": 4, "disagree": 0}, "on_each_pair's_order": {"agree": 0, "disagree": 0, "too_close_to_tell": 6}}, "screened hybrid against HSE06": {"on_each_member's_sign": {"agree": 4, "disagree": 0}, "on_each_pair's_order": {"agree": 1, "disagree": 0, "too_close_to_tell": 5}, "mean_difference": 0.04, "mean_absolute_difference_as_percent_of_the_mean_size": 7.5, "mean_absolute_difference_in_changes_between_members_as_percent_of_their_mean_size": null}, "r²SCAN+rVV10 against HSE06": {"on_each_member's_sign": {"agree": 4, "disagree": 0}, "on_each_pair's_order": {"agree": 1, "disagree": 0, "too_close_to_tell": 5}, "mean_difference": 0.0425, "mean_absolute_difference_as_percent_of_the_mean_size": 7.9, "mean_absolute_difference_in_changes_between_members_as_percent_of_their_mean_size": null}, "rev-vdW-DF2 against HSE06": {"on_each_member's_sign": {"agree": 4, "disagree": 0}, "on_each_pair's_order": {"agree": 0, "disagree": 0, "too_close_to_tell": 6}, "mean_difference": 0.055, "mean_absolute_difference_as_percent_of_the_mean_size": 19.6, "mean_absolute_difference_in_changes_between_members_as_percent_of_their_mean_size": null}}}, {"quantity": "the (0/-1) level, in eV above the middle of each method's own gap", "methods_and_checks": ["Plane-wave DFT, of single defects or pairs in free-standing monolayers, in cells of 72 to 252 sites at Γ, with no spin–orbit coupling. Each charge's lowest shape and spin was searched for, and charged cells are corrected to a lone defect. HSE06, r²SCAN+rVV10 and rev-vdW-DF2 are relaxed on their own lattices. The screened hybrid, whose exact exchange follows the sheet's screening, is a single point on HSE06's structure. X_Y is X on a site of Y, v a vacancy, ad an adatom and i an interstitial. The levels missed their lab check, by about 15% of the gap against 12 that were measured on substrates, and ordered those no better than chance. HSE06's type of doping was right in 24 of 26 cases. No formation energy was checked against a measurement."], "members": [{"member": "Pt_Mo–O_S in MoS₂", "note": "HSE06's gap is 2.22 eV.", "HSE06": 0.53, "screened hybrid": 0.57, "r²SCAN+rVV10": 0.5, "rev-vdW-DF2": 0.56}, {"member": "Pt_W–O_Se in WSe₂", "note": "HSE06's gap is 2.08 eV.", "HSE06": 0.36, "screened hybrid": 0.39, "r²SCAN+rVV10": 0.38, "rev-vdW-DF2": 0.39}, {"member": "Pt_Mo–O_Se in MoSe₂", "note": "HSE06's gap is 1.98 eV. At the charge 0, r²SCAN+rVV10 has another shape or spin than HSE06, and rev-vdW-DF2 starts from that.", "HSE06": 0.34, "screened hybrid": 0.41, "r²SCAN+rVV10": 0.37, "rev-vdW-DF2": 0.28}, {"member": "Pt_Mo–O_Te in MoTe₂", "note": "HSE06's gap is 1.57 eV.", "HSE06": 0.07, "screened hybrid": 0.17, "r²SCAN+rVV10": 0.21, "rev-vdW-DF2": 0.18}], "agreement": {"margin": 0.1, "all methods": {"on_each_member's_sign": {"agree": 3, "disagree": 0, "too_close_to_tell": 1}, "on_each_pair's_order": {"agree": 4, "disagree": 0, "too_close_to_tell": 2}}, "screened hybrid against HSE06": {"on_each_member's_sign": {"agree": 3, "disagree": 0, "too_close_to_tell": 1}, "on_each_pair's_order": {"agree": 5, "disagree": 0, "too_close_to_tell": 1}, "mean_difference": 0.06, "mean_absolute_difference_as_percent_of_the_mean_size": 18.5, "mean_absolute_difference_in_changes_between_members_as_percent_of_their_mean_size": 17.1}, "r²SCAN+rVV10 against HSE06": {"on_each_member's_sign": {"agree": 3, "disagree": 0, "too_close_to_tell": 1}, "on_each_pair's_order": {"agree": 5, "disagree": 0, "too_close_to_tell": 1}, "mean_difference": 0.04, "mean_absolute_difference_as_percent_of_the_mean_size": 16.9, "mean_absolute_difference_in_changes_between_members_as_percent_of_their_mean_size": 37.1}, "rev-vdW-DF2 against HSE06": {"on_each_member's_sign": {"agree": 3, "disagree": 0, "too_close_to_tell": 1}, "on_each_pair's_order": {"agree": 4, "disagree": 0, "too_close_to_tell": 2}, "mean_difference": 0.0275, "mean_absolute_difference_as_percent_of_the_mean_size": 17.7, "mean_absolute_difference_in_changes_between_members_as_percent_of_their_mean_size": 36.4}}}]}